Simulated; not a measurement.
{"formula": "Nb14VPt", "space_group": "P4/mmm", "property": "relaxed structure and formation energy", "method": {"name": "r²SCAN", "program": "dft", "known_error": "On magnetic metals in our tests, it missed measured formation enthalpies by 0.08 eV per atom and volumes by 2% on average. Its competing phases and elements may have used any of our builds. Put on one zero, their energies agreed within 0.13 meV per atom in nine of ten, but about one magnetic run in fifty ended in another state."}, "notes": ["A learned potential took the relaxation's first steps, and DFT finished it. No distortion of lower symmetry was looked for, except any that an order of spins or orbitals brings, so the crystal may be unstable against one.", "The values with spin–orbit coupling rest on a further run, with no atom moved and the spins started along c. All the others leave it out.", "The hull is built from a list of measured and predicted phases of these elements, in the same method. Most of those were relaxed by a learned potential and then loosely by DFT, which in a few left the potential's cell as it was.", "In our tests the cohesive energies of 22 transition metals missed by 0.4 eV per atom on average, and a compound carries its elements' errors in proportion.", "The states at the Fermi level are averaged over about 0.1 eV.", "A label such as Nb1 counts that element's sites, in the structure's order.", "The formation energy is relative to bcc Nb, bcc V and fcc Pt.", "Our list of phases has no other structure of this formula, so none was compared.", "r²SCAN can give a metal moments that are too large, or that the real one lacks, and can choose the wrong order."], "values": {"formation_energy_eV_per_atom": -0.122, "energy_above_hull_meV_per_atom": 9, "cohesive_energy_eV_per_atom": 6.4, "band_gap_eV": 0.0, "states_at_fermi_level_per_eV_per_atom": 0.89, "unenhanced_sommerfeld_coefficient_mJ_per_K2_per_mol_of_atoms": 2.09, "density_g_per_cm3": 9.17, "volume_Å3_per_atom": 17.51, "magnetic_order": "antiferromagnetic", "kind_of_order_is_decided_in_this_method": true, "net_moment_μB_per_formula_unit": 0.0, "formation_energy_with_spin_orbit_eV_per_atom": -0.124, "band_gap_with_spin_orbit_eV": 0.0, "states_at_fermi_level_with_spin_orbit_per_eV_per_atom": 0.89, "dimensions_of_bonding": 3, "is_polar": false, "nearest_neighbours_Å": {"Nb–V": 2.81, "Nb–Nb": 2.82, "Nb–Pt": 2.84}, "neighbours": {"Nb1": "12 Nb (8 at 2.82 and 4 at 3.27 Å) and 2 V at 3.27 Å", "Nb2": "12 Nb (8 at 2.85 and 4 at 3.27 Å) and 2 Pt at 3.27 Å", "Nb3": "10 Nb (8 at 2.83 and 2 at 3.27 Å), 2 V at 3.27 Å and 2 Pt at 3.27 Å", "Nb4": "14 Nb (8 at 2.84 and 6 at 3.27 Å)", "Nb5": "1 V at 2.81 Å, 12 Nb (6 at 2.82 to 2.85 and 6 at 3.24 to 3.30 Å) and 1 Pt at 2.84 Å", "V": "14 Nb (8 at 2.81 and 6 at 3.27 Å)", "Pt": "14 Nb (8 at 2.84 and 6 at 3.27 Å)"}, "lowest_mixture_of_other_formulas": [{"formula": "Nb7Pt", "space_group": "F4_132", "share_of_atoms": 0.5, "formation_energy_eV_per_atom": -0.252, "structure_is_from": "our own calculations"}, {"formula": "Nb", "share_of_atoms": 0.406}, {"formula": "NbV2", "space_group": "P6_3/mmc", "share_of_atoms": 0.094, "formation_energy_eV_per_atom": -0.063, "structure_is_by_analogy": true}], "energy_above_that_mixture_meV_per_atom": 9}, "structure": {"cell": {"a": 6.542, "c": 6.545}, "sites": [["Nb", "1a", 0, 0, 0], ["Nb", "1c", 0.5, 0.5, 0], ["Nb", "2e", 0, 0.5, 0.5], ["Nb", "2f", 0, 0.5, 0], ["Nb", "8r", 0.248, 0.248, 0.2514], ["V", "1b", 0, 0, 0.5], ["Pt", "1d", 0.5, 0.5, 0.5]], "relaxed_in": "r²SCAN", "before_relaxation": {"source": "a calculated one from the Alexandria database", "space_group": "P4/mmm", "cell": {"a": 6.572, "c": 6.572}, "sites": [["Nb", "1a", 0, 0, 0], ["Nb", "1c", 0.5, 0.5, 0], ["Nb", "2e", 0, 0.5, 0.5], ["Nb", "2f", 0, 0.5, 0], ["Nb", "8r", 0.2471, 0.2471, 0.2521], ["V", "1b", 0, 0, 0.5], ["Pt", "1d", 0.5, 0.5, 0.5]]}}, "notes_on_the_results": {"notes": ["The relaxed crystal is itself among the listed phases, one from Alexandria."]}, "run_times": {"relaxation_and_ground_state": ["The learned potential PET-OMat, first guess at the structure, which DFT may not use (16 atoms): 12 s on 4 vCPUs (AMD EPYC).", "r²SCAN single point, 4 runs (16 atoms): from 15 s (128 k-points, light settings) to 32 s (128 k-points, spin-polarised, light settings) on 4 vCPUs (AMD EPYC), summing to 85 s.", "r²SCAN single point, 8 runs (spin-polarised): from 24 s (32 atoms, 4×4×4 k-mesh, light settings) to 95 s (32 atoms, 7×7×7 k-mesh) on 16 vCPUs (AMD EPYC), summing to 5.7 min.", "r²SCAN relaxation, 5 runs (spin-polarised, 5 steps): from 20 s (16 atoms, 128 k-points) to 54 s (32 atoms, 75 k-points) on 16 vCPUs (AMD EPYC), summing to 2.6 min.", "r²SCAN single point with band energies (32 atoms, 7×7×7 k-mesh, bands at 59 k-points, spin-polarised): 2.3 min on 16 vCPUs (AMD EPYC).", "r²SCAN single point with density of states (32 atoms, 75 k-points, 600-point k-mesh for the density of states, spin-polarised): 64 s on 16 vCPUs (AMD EPYC).", "r²SCAN+SOC single point with density of states (32 atoms, 75 k-points, 600-point k-mesh for the density of states): 3.5 min on 16 vCPUs (AMD EPYC).", "Together these used 4.1 vCPU-hours."]}}